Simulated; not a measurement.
{"formula": "Sc2RuZn", "space_group": "Fm-3m", "property": "orbital make-up of the electronic states", "method": {"name": "r²SCAN, with Löwdin's projections of the states", "program": "our DFT code", "known_error": "In our tests on 61 crystals, our DFT code and VASP agreed within 0.05 eV on a centre and 1 point on a share nine times in ten, but another choice of orbitals often changes a share by 10 to 60% of itself, and typically moves a centre by 0.1 eV, or by 0.3 for an early metal's d and 0.7 for a metal's p."}, "notes": ["Our DFT code projects the states on free atoms' orbitals, made orthogonal by Löwdin's method, and our own script averages over energy, so counts and shares are approximate.", "A shell's centre is the mean energy of the middle 80% of its filled states, over all its element's atoms, and its marks are the means around their 10% and 90% points. Its count includes its share of the bonds, so a formally empty shell has one too.", "In our tests against measurement (in arXiv:1505.05245 and arXiv:2007.11150), r²SCAN put the d states of Zn and Cd 1.6 to 3.2 eV too high.", "Energies are from the Fermi level, and states are counted down to −12 eV, or −17 for Sc 3d and Zn 3d. A shell may have gaps between its marks, so its centre is a mean and needn't be a level. Weight in a distant band can pull a mark far out, and the centre too.", "Densities of states are of both spins, and are converged to about 5%, except beside narrow peaks and in dips. Those at the Fermi level are averaged over about 0.1 eV, so beside a steep edge they take in its tail.", "The rest of the states lies in shells that aren't named, such as most elements' outer s, or in no orbital, as between the atoms. Most metals' empty p shells aren't projected on, so their neighbours' counts and shares take in part of that weight.", "The d shell of Sc is wide enough to take in part of the neighbours' states, so its weight in the filled states and at the Fermi level can be too high."], "values": {"filled_shells": {"Sc 3d": {"electrons_per_atom": 2.0, "centre_eV": -1.87, "lower_mark_eV": -4.2, "upper_mark_eV": -0.3}, "Ru 4d": {"electrons_per_atom": 7.6, "centre_eV": -2.06, "lower_mark_eV": -3.0, "upper_mark_eV": -1.3}, "Zn 3d": {"electrons_per_atom": 9.9, "centre_eV": -7.41, "lower_mark_eV": -7.5, "upper_mark_eV": -7.4}}, "states_at_the_fermi_level_per_eV_per_atom": 0.5, "mean_states_per_eV_per_atom_in_ranges_from_the_fermi_level": {"−1.5 to 0 eV": 0.56, "−0.3 to 0 eV": 0.57, "0 to 0.3 eV": 0.58, "0 to 1.5 eV": 0.6}, "shares_at_the_fermi_level_percent": {"Sc 3d": 56, "Ru 4d": 12, "Zn 3d": 1, "the rest": 31}, "states_at_the_fermi_level_per_eV_per_atom_of_its_element": {"Sc 3d": 0.56, "Ru 4d": 0.23, "Zn 3d": 0.015}}, "structure": {"cell": {"a": 6.504}, "sites": [["Sc", "8c", 0.25, 0.25, 0.25], ["Ru", "4a", 0, 0, 0], ["Zn", "4b", 0.5, 0.5, 0.5]], "relaxed_in": "r²SCAN", "starting_structure": "a calculated one from the Open Quantum Materials Database"}, "ground_state": {"method": "r²SCAN", "program": "our DFT code", "energy_above_hull_meV_per_atom": 45, "magnetic_order": "none"}, "notes_on_the_results": {"notes": ["Within 1.5 eV of the Fermi level the density of states, per eV and atom and averaged over about 0.1 eV, is highest (1.12) at +1.45 eV. Within 1.5 eV of the Fermi level it is lowest (0.20) at −0.90 eV.", "The remaining notes are on the crystal's structure and ground state.", "The crystal lies 45 meV per atom above another structure of this formula, one built by analogy with a form of Sc₂MgRu, in space group P4/mmm."]}, "run_times": {"this_property": ["Our DFT code, r²SCAN single point with density of states (4 atoms, 10×10×10 k-mesh, 18×18×18 k-mesh for the density of states): 18 s on 4 vCPUs (Intel Xeon)."]}}